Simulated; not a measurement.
{"formula": "CeAl2", "space_group": "Fd-3m", "property": "a first look at the mean thermal expansion and, from orthorhombic up, each axis's", "method": {"name": "quasi-harmonic phonons in a learned potential, starting from the crystal as relaxed in r²SCAN", "program": "the learned potential PET-OMat", "settings": {"potential": "PET-OMat"}, "run_in": "PET-OMat", "by_quantity": ["bulk modulus: PET-OMat, Reuss's bound at 300 K, on a structure that the potential relaxed and DFT didn't", "Grüneisen parameter, linear thermal expansion: PET-OMat, quasi-harmonic to first order, on a structure that the potential relaxed and DFT didn't, at 300 K", "heat capacity: PET-OMat, quasi-harmonic to first order, at constant pressure, on a structure that the potential relaxed and DFT didn't, at 300 K", "mean linear thermal expansion: PET-OMat, quasi-harmonic to first order, on a structure that the potential relaxed and DFT didn't"], "in_general": "The potential, not DFT, relaxes the crystal, whose phonons are calculated with it pulled and pushed. Grüneisen's relation gives the expansion, at the volume of 0 K. A potential's phonons can change erratically with strain. Which axis expands most is often wrong. The potential gives the forces and stresses. Our own scripts relax the crystal and take its compliance and force constants by finite differences, phonopy interpolates those, and the scripts sum over the modes.", "caveats": ["This first-order formula was chosen here over the full quasi-harmonic one because it matched measured expansions better, and this crystal may have been among those compared."]}, "notes": ["Thermal expansion, quasi-harmonic to first order, in the learned potential PET-OMat, which learned PBE. The potential itself relaxed the crystal, to 20.95 Å³ per atom, and every value here is for that structure, which DFT didn't relax. The phonons are on a dense mesh, with the crystal pulled and pushed a little. It leaves out electrons, spins, defects, melting and other changes of phase, and any anharmonicity beyond the modes' shift with strain. PET-OMat takes no spins as input, and learned mostly from parallel ones."], "structure": {"origin_choice": 2, "cell": {"a": 7.99}, "sites": [["Ce", "8a", 0.125, 0.125, 0.125], ["Al", "16d", 0.5, 0.5, 0.5]], "relaxed_in": "r²SCAN", "starting_structure": "a measured one from the Crystallography Open Database"}, "values": {"mean_linear_thermal_expansion_at_300_K_by_a_learned_potential_in_10⁻⁶/K": 11.3, "mean_linear_thermal_expansion_from_300_to_1000_K_by_a_learned_potential_in_10⁻⁶/K": 11.9, "mean_Grüneisen_parameter_at_300_K_by_a_learned_potential": 1.26, "thermal_pressure_coefficient_at_300_K_by_a_learned_potential_in_MPa/K": 2.31, "Reuss_bulk_modulus_at_300_K_by_a_learned_potential_in_GPa": "66.9 (and 69.7 at 0 K without vibrations)", "heat_capacity_at_constant_pressure_at_300_K_by_a_learned_potential_in_J/(K·mol_of_atoms)": 23.5, "thermal_expansion_along_a_at_300_K_by_a_learned_potential_in_10⁻⁶/K": 11.3, "thermal_expansion_along_b_at_300_K_by_a_learned_potential_in_10⁻⁶/K": 11.3, "thermal_expansion_along_c_at_300_K_by_a_learned_potential_in_10⁻⁶/K": 11.3}, "notes_on_the_results": {"notes": ["At 300 K the mean linear coefficient is 11.3 × 10⁻⁶/K. The mean coefficient is 6.6 at 100 K, 10.2 at 200 K, 11.7 at 400 K, 11.9 at 500 K, 12.0 at 700 K, 12.1 at 1000 K and 12.2 at 1300 K, and averages 11.9 from 300 to 1000 K. The modes and the stiffness are kept as at 0 K, so a real crystal's coefficient usually rises further when hot.", "At 300 K the coefficient is the mean Grüneisen parameter, 1.26, times the heat capacity, 1.83 J/(K cm³), over three times the bulk modulus, 68.5 GPa by Reuss's bound, all at the volume that zero-point motion gives at 0 K. The first two multiply to the thermal pressure coefficient, by which the pressure rises at fixed volume: 2.31 MPa/K.", "The lowest third of the modes, at 81 cm⁻¹ on average and with 95% of their kinetic energy on Ce, have a Grüneisen parameter of 0.87, and add 2.7 × 10⁻⁶/K to the mean coefficient. For the middle third (192 cm⁻¹, 96% on Al) those are 1.31 and 3.9, and for the highest (262 cm⁻¹, 99% on Al) 1.65 and 4.6.", "Zero-point motion changes the static crystal's volume by +0.52%, and warming to 300 K by a further +0.67%. That takes the bulk modulus from the static crystal's 69.7 GPa to 66.9. The heat capacity at 300 K is 23.2 J/(K·mol of atoms) at constant volume, and 23.5 at constant pressure."]}, "run_times": {"this_calculation": ["The learned potential PET-OMat, relaxation (6 atoms): 10 s on 4 vCPUs (AMD EPYC).", "The learned potential PET-OMat, relaxation, and quasi-harmonic phonons in supercells (6-atom unit cell): 48 s on 4 vCPUs (AMD EPYC).", "Together these used 3.9 vCPU-minutes."]}}